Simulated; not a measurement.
{"formula": "LaAlTe3", "space_group": "C2/m", "property": "band gap under pressure", "method": {"name": "r²SCAN+rVV10, from cells of slightly less and more volume with the shape and atoms relaxed, at 0 K", "program": "dft", "known_error": "In our tests of r²SCAN on nine mostly stiff crystals without moments, the gap's dE/d ln V was on average 1.0 eV from the measured one and its dE/dP 7 meV per GPa, though a soft crystal's error per GPa can be many times that."}, "notes": ["The slopes leave out spin–orbit coupling, which can change them.", "The remaining notes are on the crystal's structure and ground state.", "Without spin–orbit coupling, a narrow gap in r²SCAN+rVV10 of a compound of Sb, Te, Hg or Tl can be too wide as well as too narrow."], "structure": {"cell": {"a": 13.844, "b": 9.915, "c": 4.786, "beta": 90.35}, "sites": [["La", "4i", 0.233, 0, 0.7628], ["Al", "4g", 0, 0.3128, 0], ["Te", "4i", 0.3976, 0, 0.2605], ["Te", "8j", 0.1415, 0.1972, 0.2606]], "relaxed_in": "r²SCAN+rVV10", "starting_structure": "a calculated one from the Alexandria database"}, "values": {"gap_slope_with_pressure_meV_per_GPa": -49.9, "gap_slope_with_log_volume_eV": 2.07, "least_direct_gap_slope_with_log_volume_eV": 2.11, "hydrostatic_bulk_modulus_GPa": 41.5}, "ground_state": {"method": "r²SCAN+rVV10", "program": "dft", "energy_above_hull_meV_per_atom": 68, "band_gap_eV": 0.99, "band_gap_with_spin_orbit_eV": 0.92, "magnetic_order": "none"}, "notes_on_the_results": {"notes": ["With 2% less and more volume (steps of 0.02 in ln V), and the shape and atoms relaxed, the pressure changes by +0.87 and −0.79 GPa, which is a bulk modulus of 41.5 GPa. Each 1% of volume changes a by 0.35%, b by 0.22% and c by 0.43%, and the angles too.", "The r²SCAN+rVV10 gap changes by −41 meV when squeezed and by +42 meV when stretched, so dE/d ln V is 2.07 eV and dE/dP is −49.9 meV per GPa.", "The least direct gap changes by −41 meV when squeezed and by +43 meV when stretched, so its dE/d ln V is 2.11 eV and its dE/dP is −50.8 meV per GPa."]}, "run_times": {"this_property": ["r²SCAN+rVV10 relaxation in a fixed cell, 7 runs (10 atoms, 120 k-points): from 11 s (4 steps) to 22 s (3 steps) on 16 vCPUs, summing to 2.0 min.", "r²SCAN+rVV10 single point with band energies, 3 runs (10 atoms, bands at 48 k-points): from 6 s (32 k-points) to 13 s (80 k-points) on 16 vCPUs, summing to 30 s.", "Together these used 39 vCPU-minutes."]}}